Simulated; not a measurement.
{"formula": "MnZr(BO3)2", "space_group": "R-3", "property": "magnetic ground state among collinear orders", "method": {"name": "r²SCAN+U (U = 1.7 eV on Mn)", "program": "dft", "known_error": "On oxides and halides with a U in our tests, it told rightly whether a magnet has a net moment or is an antiferromagnet in 158 of 184, missed measured ordered moments by 0.3 μB on average, and gave an order to 10 of 11 that really have none. Its competing phases and elements may have used one too. Put on one zero, their energies agreed within 0.13 meV per atom in nine of ten, but about one magnetic run in fifty ended in another state."}, "notes": ["The moments are spins alone, and a site's is that within a sphere whose radius is about 0.4 of its atom's shortest bond.", "In our tests on oxides of divalent Mn or Ni, the gap in r²SCAN with a U was mostly too narrow, by up to 1.8 eV.", "The nearest spins form triangles, whose three spins can't all be opposed. So a non-collinear order, which this search leaves out, may be lower."], "caution": "Some of these results are doubtful; see the notes after them.", "structure": {"cell": {"a": 4.829, "c": 15.471}, "sites": [["Mn", "3a", 0, 0, 0], ["Zr", "3b", 0, 0, 0.5], ["B", "6c", 0, 0, 0.2487], ["O", "18f", 0.0137, 0.2917, 0.2478]], "relaxed_in": "r²SCAN+U (U = 1.7 eV on Mn)", "starting_structure": "a calculated one from the Open Quantum Materials Database"}, "values": {"magnetic_order": "antiferromagnetic", "kind_of_order_is_decided_in_this_method": true, "net_moment_μB_per_formula_unit": 0.0, "site_moments_μB": {"Mn": [4.33, -4.33]}, "list_of_orders": [{"order": "the ground state's order (spins opposed in 2/3 of the Mn–Mn pairs at 4.83 Å and 1/3 at 5.86 Å)", "energy_meV_per_magnetic_atom": -0.8}, {"order": "spins opposed in none of the Mn–Mn pairs at 4.83 Å and all at 5.86 Å", "energy_meV_per_magnetic_atom": -0.6}, {"order": "spins opposed in 2/3 of the Mn–Mn pairs at 4.83 Å and 2/3 at 5.86 Å", "energy_meV_per_magnetic_atom": -0.4}, {"order": "parallel spins", "energy_meV_per_magnetic_atom": 0}]}, "ground_state": {"method": "r²SCAN+U", "program": "dft", "energy_above_hull_meV_per_atom": 9}, "notes_on_the_results": {"notes": ["By their coarse meshes of k-points, the list's energies can be several meV off.", "The lowest orders that were compared lie within 1 meV per magnetic atom of each other, so in this method the crystal would order only below about 10 K, if at all, unless other pairs of spins couple more strongly.", "Spins are opposed in 2/3 of the Mn–Mn pairs at 4.83 Å and in 1/3 at 5.86 Å. The spins form alternating (101) layers, 4.0 Å apart.", "This is the lowest state found from four collinear starts. The list's distances and energies, per Mn, are from rougher runs with fewer k-points, on the structure relaxed from parallel spins. With the full k-points, and relaxed only where that promised a gain, this state lies 0.8 meV per Mn below parallel spins. Relaxing this order promised next to no gain, so its structure is the one to which the parallel start relaxed."]}}